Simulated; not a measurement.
{"material": "amorphous Al₁O₀.₆N₀.₆ on GaAs", "family": "amorphous insulators on silicon, germanium and other cubic channels", "design": {"channel": "GaAs", "host": "Al", "guest": "Al", "share": 0.5, "nitrogen": 0.5}, "what": "one periodic stack of amorphous Al₁O₀.₆N₀.₆ and GaAs(001), with two interfaces", "formula": "Al77Ga48As40N51O51", "method": "A stack is periodic, with two abrupt interfaces on GaAs(001), and has no native oxide, interlayer, hydrogen or fixed charge. Both of the channel's faces end in Ga. The insulator has just enough extra anions to take the electrons of the faces' cut bonds. The insulator was melted and quenched between the faces by the learned potential PET-MAD, with every mass set to 25 u, under restraints that keep the channel whole, its back bonds free of anions, the anions apart and the film unpolarised. Then r²SCAN relaxed it for up to about eight steps at one k-point, with the channel's inner planes held, and lined up the two sides by the potentials at their atoms. The insulator's edges are medians over 6 cells of the glass alone, which PET-MAD quenched and r²SCAN relaxed. They are from PBE0 with 1/ε∞ of exact exchange, in one snapshot of PET-MAD's zero-point and 300 K vibrations. The channel's edges are HSE06's at r²SCAN's lattice, with the valence edge raised as spin–orbit coupling raises r²SCAN's. The code is our DFT code, but for the channel's lattice and spin–orbit shift and the glass's ε∞, which are VASP's.", "check_against_measurements": {"summary": "This method failed its check, against internal photoemission from one group on 12 channels and photoemission from seven groups on silicon. Between channels, a change in the insulator's conduction edge over the channel's valence edge was 0.68 eV off (root mean square), where 0.5 was allowed and predicting no change gives 0.70. A change of insulator was 0.69 eV off for electrons, against 0.64, and 0.87 for holes, against 0.92. Without silica, both were about twice as far off as predicting no change. Against internal photoemission, the conduction edges of insulators other than silica lay 0.5 eV too low on silicon, on average, and 0.5 eV too high on germanium. Barriers for holes were 0.7 eV too high on average, and Al₂O₃'s and HfO₂'s on silicon 0.9 to 2.3 eV too high. Nine of the alloy channels weren't compared, SiGe among them. The channel's gap, which the barrier for electrons subtracts, is unchecked, as are the density, the permittivity and the bonds.", "properties": {}}, "caveats": ["The potential feels no long-range field, and it sets where the ions near the interface end up, and so the interface's dipole. Melting eight pairs again in r²SCAN moved their mean barriers by up to 0.7 eV, and the standard errors leave that out.", "A stack has a gap if r²SCAN gives it over 0.3 eV at its one k-point. The others are averaged in, and the mean is unsound if they are the majority.", "By our own rule, a cell is partly crystallised if its cations' strongest Bragg peak is over half a perfect crystal's. Glassy ones have 0.15 to 0.4 of it, and some lie between.", "The hybrid's gaps of these glasses can miss those of real films by about 2 eV either way. Silica's is 9.9 eV against a measured 8.9 (Afanas'ev and Stesmans, 2000)."], "against_photoemission": "This very pair wasn't compared. In the check's Al₂O₃ on GaAs, the insulator's conduction edge over the channel's valence edge is 0.12 eV below one group's measured value, and the barrier for holes is 1.19 eV above what follows from that group's gap of the insulator. Nitrogen moves the valence edge, and this design may miss by another amount.", "this_stack": {"electron_barrier_ev": 1.741, "hole_barrier_ev": 1.724, "r2scan_gap_at_one_k_point_ev": 1.431}, "mean_of_all_stacks": {"electron_barrier_ev": 1.253, "hole_barrier_ev": 2.214, "percent_with_a_gap": 90.0}, "partly_crystallised": false, "strongest_bragg_peak_of_the_cations": 0.185, "mean_atom_of_the_channel_faces": {"bonds_to_insulator_anions": 1.875, "bonds_to_insulator_cations": 0.375, "bonds_along_the_face": 0.0, "share_with_under_four_bonds": 0.188}, "largest_force_left_ev_angstrom": 0.515, "quench_ps": 13.8, "structure_from_learned_potential": {"lattice_angstrom": [[11.336, 0.0, 0.0], [0.0, 11.336, 0.0], [0.0, 0.0, 32.831]], "sites_fractional": [["Ga", 0.0022, 0.9979, 0.4447], ["Ga", 0.2847, 0.2786, 0.4335], ["Ga", 0.0549, 0.5611, 0.4393], ["Ga", 0.2578, 0.7873, 0.431], ["Ga", 0.5095, 0.9638, 0.4412], ["Ga", 0.7579, 0.2719, 0.4186], ["Ga", 0.4849, 0.5119, 0.4312], ["Ga", 0.8127, 0.7857, 0.4451], ["As", 0.1338, 0.3913, 0.3952], ["As", 0.3936, 0.1286, 0.3922], ["As", 0.1203, 0.8959, 0.3897], ["As", 0.3784, 0.6494, 0.3892], ["As", 0.6168, 0.3928, 0.3844], ["As", 0.8912, 0.1306, 0.3911], ["As", 0.6446, 0.8683, 0.3941], ["As", 0.8945, 0.6409, 0.3951], ["Ga", 0.0087, 0.2603, 0.3472], ["Ga", 0.259, 0.014, 0.3477], ["Ga", 0.0055, 0.7588, 0.3462], ["Ga", 0.2545, 0.5072, 0.3472], ["Ga", 0.4997, 0.2518, 0.3444], ["Ga", 0.7547, 0.0048, 0.3481], ["Ga", 0.5127, 0.7603, 0.3461], ["Ga", 0.7587, 0.5109, 0.3464], ["As", 0.125, 0.125, 0.3021], ["As", 0.375, 0.375, 0.3021], ["As", 0.125, 0.625, 0.3021], ["As", 0.375, 0.875, 0.3021], ["As", 0.625, 0.125, 0.3021], ["As", 0.875, 0.375, 0.3021], ["As", 0.625, 0.625, 0.3021], ["As", 0.875, 0.875, 0.3021], ["Ga", 0.0, 0.0, 0.259], ["Ga", 0.25, 0.25, 0.259], ["Ga", 0.0, 0.5, 0.259], ["Ga", 0.25, 0.75, 0.259], ["Ga", 0.5, 0.0, 0.259], ["Ga", 0.75, 0.25, 0.259], ["Ga", 0.5, 0.5, 0.259], ["Ga", 0.75, 0.75, 0.259], ["As", 0.125, 0.375, 0.2158], ["As", 0.375, 0.125, 0.2158], ["As", 0.125, 0.875, 0.2158], ["As", 0.375, 0.625, 0.2158], ["As", 0.625, 0.375, 0.2158], ["As", 0.875, 0.125, 0.2158], ["As", 0.625, 0.875, 0.2158], ["As", 0.875, 0.625, 0.2158], ["Ga", 0.0, 0.25, 0.1727], ["Ga", 0.25, 0.0, 0.1727], ["Ga", 0.0, 0.75, 0.1727], ["Ga", 0.25, 0.5, 0.1727], ["Ga", 0.5, 0.25, 0.1727], ["Ga", 0.75, 0.0, 0.1727], ["Ga", 0.5, 0.75, 0.1727], ["Ga", 0.75, 0.5, 0.1727], ["As", 0.125, 0.125, 0.1295], ["As", 0.375, 0.375, 0.1295], ["As", 0.125, 0.625, 0.1295], ["As", 0.375, 0.875, 0.1295], ["As", 0.625, 0.125, 0.1295], ["As", 0.875, 0.375, 0.1295], ["As", 0.625, 0.625, 0.1295], ["As", 0.875, 0.875, 0.1295], ["Ga", 0.0012, 0.0045, 0.0842], ["Ga", 0.2414, 0.2521, 0.0841], ["Ga", 0.0021, 0.5037, 0.0854], ["Ga", 0.2435, 0.7547, 0.086], ["Ga", 0.4956, 0.0063, 0.0877], ["Ga", 0.7575, 0.2404, 0.0876], ["Ga", 0.4976, 0.5045, 0.089], ["Ga", 0.7493, 0.755, 0.0869], ["As", 0.1165, 0.3776, 0.0394], ["As", 0.3685, 0.117, 0.0404], ["As", 0.122, 0.8779, 0.0385], ["As", 0.3796, 0.6349, 0.0464], ["As", 0.6289, 0.3741, 0.0505], ["As", 0.8863, 0.1383, 0.0391], ["As", 0.635, 0.8995, 0.0467], ["As", 0.8845, 0.6465, 0.0427], ["Ga", 0.9714, 0.2883, 0.9862], ["Ga", 0.2718, 0.9687, 0.9929], ["Ga", 0.9756, 0.7918, 0.9886], ["Ga", 0.274, 0.4882, 0.007], ["Ga", 0.4741, 0.2812, 0.0129], ["Ga", 0.7746, 0.0014, 0.9977], ["Ga", 0.5013, 0.7789, 0.0111], ["Ga", 0.7855, 0.4783, 0.0181], ["O", 0.3808, 0.4048, 0.4537], ["N", 0.4942, 0.0888, 0.7662], ["Al", 0.0957, 0.9271, 0.915], ["O", 0.0273, 0.5543, 0.6612], ["Al", 0.4901, 0.2401, 0.789], ["N", 0.0603, 0.6498, 0.546], ["Al", 0.3508, 0.4139, 0.935], ["N", 0.9602, 0.9976, 0.89], ["N", 0.7985, 0.6193, 0.6744], ["N", 0.9538, 0.5265, 0.815], ["N", 0.6601, 0.4503, 0.6104], ["N", 0.8584, 0.4043, 0.9762], ["Al", 0.9616, 0.6849, 0.9032], ["Al", 0.0861, 0.4683, 0.532], ["Al", 0.5082, 0.6625, 0.721], ["N", 0.2754, 0.1818, 0.7053], ["O", 0.7584, 0.0883, 0.9426], ["O", 0.1753, 0.6709, 0.4626], ["O", 0.0554, 0.0554, 0.8106], ["O", 0.1166, 0.1488, 0.57], ["N", 0.1636, 0.9055, 0.8645], ["Al", 0.8632, 0.0528, 0.7226], ["N", 0.8076, 0.1713, 0.6912], ["Al", 0.4165, 0.9612, 0.6372], ["Al", 0.146, 0.6114, 0.696], ["N", 0.6434, 0.2181, 0.6185], ["N", 0.2496, 0.4783, 0.5249], ["O", 0.4281, 0.3096, 0.8354], ["Al", 0.5448, 0.985, 0.5224], ["O", 0.0884, 0.5938, 0.8878], ["O", 0.1162, 0.0558, 0.4843], ["Al", 0.7533, 0.3198, 0.5929], ["Al", 0.6101, 0.8225, 0.5894], ["N", 0.7491, 0.3146, 0.4712], ["N", 0.395, 0.3118, 0.566], ["Al", 0.1083, 0.7359, 0.7627], ["Al", 0.524, 0.3351, 0.6056], ["N", 0.3949, 0.3921, 0.9866], ["Al", 0.1913, 0.6562, 0.9239], ["O", 0.5032, 0.1201, 0.6805], ["Al", 0.8762, 0.8578, 0.7564], ["N", 0.8205, 0.6266, 0.9234], ["Al", 0.0434, 0.8762, 0.6728], ["Al", 0.9149, 0.1653, 0.6458], ["Al", 0.0533, 0.7894, 0.5761], ["Al", 0.3226, 0.8754, 0.5588], ["O", 0.3063, 0.2759, 0.9148], ["N", 0.1347, 0.404, 0.5985], ["O", 0.8468, 0.6295, 0.5856], ["Al", 0.0388, 0.2853, 0.5818], ["Al", 0.3728, 0.1994, 0.6587], ["N", 0.2336, 0.4704, 0.6899], ["N", 0.0673, 0.7705, 0.9389], ["O", 0.5425, 0.3466, 0.5052], ["Al", 0.2827, 0.0474, 0.4851], ["N", 0.5144, 0.5505, 0.6823], ["N", 0.0718, 0.0307, 0.6532], ["Al", 0.4392, 0.6173, 0.8797], ["N", 0.3262, 0.7294, 0.5385], ["O", 0.8362, 0.0654, 0.612], ["Al", 0.7363, 0.7716, 0.6783], ["O", 0.3801, 0.9316, 0.6871], ["O", 0.6477, 0.2077, 0.8022], ["Al", 0.1688, 0.042, 0.6065], ["N", 0.7137, 0.8403, 0.6316], ["Al", 0.7112, 0.2102, 0.9103], ["N", 0.5636, 0.1878, 0.8911], ["N", 0.014, 0.3137, 0.5265], ["O", 0.3072, 0.9609, 0.7578], ["N", 0.3492, 0.0786, 0.841], ["Al", 0.3093, 0.2315, 0.8599], ["O", 0.3627, 0.5539, 0.6069], ["N", 0.3313, 0.0883, 0.6171], ["N", 0.2734, 0.2201, 0.4899], ["O", 0.7277, 0.8607, 0.8961], ["Al", 0.1865, 0.0542, 0.8412], ["Al", 0.3149, 0.853, 0.8695], ["O", 0.6515, 0.4148, 0.8366], ["O", 0.9241, 0.8732, 0.562], ["Al", 0.8594, 0.6552, 0.8198], ["O", 0.5779, 0.0808, 0.4789], ["Al", 0.4152, 0.9759, 0.7998], ["N", 0.6973, 0.6906, 0.8208], ["O", 0.9409, 0.7553, 0.8536], ["O", 0.0143, 0.1, 0.7318], ["Al", 0.2137, 0.642, 0.5163], ["O", 0.5501, 0.7255, 0.8875], ["Al", 0.9016, 0.5837, 0.7165], ["Al", 0.9862, 0.4094, 0.7759], ["O", 0.9869, 0.5197, 0.4885], ["Al", 0.5384, 0.4336, 0.7257], ["Al", 0.9167, 0.6388, 0.6327], ["O", 0.6353, 0.7679, 0.7202], ["N", 0.145, 0.1866, 0.8699], ["N", 0.5889, 0.6755, 0.5614], ["N", 0.3651, 0.0111, 0.532], ["Al", 0.6663, 0.4958, 0.6646], ["Al", 0.894, 0.6134, 0.5251], ["Al", 0.6331, 0.2147, 0.5055], ["Al", 0.8272, 0.9633, 0.9182], ["N", 0.5802, 0.9592, 0.8313], ["N", 0.5957, 0.5577, 0.759], ["O", 0.0431, 0.6105, 0.7377], ["N", 0.1924, 0.6687, 0.8043], ["Al", 0.9812, 0.1686, 0.8881], ["O", 0.6869, 0.3703, 0.9148], ["N", 0.3287, 0.7164, 0.9037], ["Al", 0.7063, 0.5636, 0.5738], ["O", 0.388, 0.8578, 0.9779], ["Al", 0.728, 0.755, 0.938], ["Al", 0.6622, 0.4442, 0.4926], ["N", 0.8807, 0.2746, 0.7824], ["N", 0.7789, 0.4793, 0.5312], ["Al", 0.3022, 0.8416, 0.7218], ["N", 0.4478, 0.8461, 0.6001], ["Al", 0.122, 0.1926, 0.5138], ["O", 0.3384, 0.9297, 0.4522], ["Al", 0.4262, 0.6765, 0.5773], ["Al", 0.1773, 0.1834, 0.9257], ["Al", 0.028, 0.1832, 0.7781], ["O", 0.4296, 0.933, 0.9003], ["Al", 0.6459, 0.0475, 0.7885], ["N", 0.6662, 0.3577, 0.7028], ["N", 0.0286, 0.2214, 0.9402], ["Al", 0.8173, 0.918, 0.5993], ["O", 0.0061, 0.8394, 0.785], ["Al", 0.2579, 0.3336, 0.7324], ["Al", 0.5491, 0.3462, 0.8749], ["N", 0.4281, 0.3423, 0.6498], ["O", 0.4259, 0.3467, 0.7514], ["Al", 0.6978, 0.1087, 0.5793], ["O", 0.4553, 0.4689, 0.8988], ["Al", 0.3793, 0.4894, 0.6583], ["Al", 0.6867, 0.6894, 0.764], ["O", 0.1751, 0.8962, 0.5829], ["N", 0.125, 0.3181, 0.7673], ["O", 0.1944, 0.0259, 0.9453], ["Al", 0.3493, 0.6924, 0.7965], ["Al", 0.8523, 0.3291, 0.5151], ["Al", 0.1196, 0.142, 0.6926], ["O", 0.5505, 0.1211, 0.5533], ["Al", 0.6349, 0.8177, 0.8533], ["N", 0.3777, 0.7159, 0.7429], ["O", 0.381, 0.8294, 0.8219], ["Al", 0.6144, 0.7099, 0.5047], ["O", 0.5837, 0.5735, 0.4747], ["Al", 0.3946, 0.0648, 0.7225], ["Al", 0.4589, 0.8038, 0.9292], ["N", 0.1524, 0.7851, 0.7064], ["N", 0.8805, 0.9215, 0.4698], ["Al", 0.8092, 0.3072, 0.7271], ["O", 0.051, 0.2666, 0.6677], ["O", 0.8995, 0.4364, 0.7289], ["O", 0.8325, 0.2256, 0.8713], ["N", 0.7568, 0.2261, 0.5451], ["Al", 0.3722, 0.357, 0.508], ["Al", 0.7928, 0.4707, 0.9317], ["N", 0.7811, 0.7253, 0.5012], ["O", 0.5509, 0.8509, 0.4913], ["O", 0.9031, 0.2906, 0.6104], ["N", 0.7833, 0.9848, 0.7657], ["O", 0.9001, 0.8868, 0.7026], ["Al", 0.5961, 0.5488, 0.8141], ["Al", 0.0889, 0.5911, 0.8341], ["Al", 0.4976, 0.0511, 0.8709], ["Al", 0.109, 0.4112, 0.6533], ["Al", 0.2853, 0.4319, 0.5787], ["Al", 0.8214, 0.8791, 0.5194], ["O", 0.4473, 0.5936, 0.8267], ["O", 0.8419, 0.6984, 0.7572], ["O", 0.2415, 0.5269, 0.9501], ["O", 1.0, 0.7778, 0.6309], ["Al", 0.7685, 0.2857, 0.8232], ["N", 0.8346, 0.8684, 0.9674], ["Al", 0.0141, 0.9073, 0.8374], ["N", 0.6949, 0.9416, 0.5557], ["Al", 0.3948, 0.1451, 0.5657], ["Al", 0.6417, 0.2092, 0.6738], ["O", 0.5831, 0.7505, 0.9617]]}, "structure_after_r2scan": {"lattice_angstrom": [[11.336, 0.0, 0.0], [0.0, 11.336, 0.0], [0.0, 0.0, 32.831]], "sites_fractional": [["Ga", 0.9891, 0.9757, 0.4434], ["Ga", 0.2748, 0.2571, 0.4309], ["Ga", 0.0471, 0.5406, 0.4378], ["Ga", 0.2491, 0.7656, 0.4294], ["Ga", 0.4995, 0.9416, 0.4386], ["Ga", 0.7486, 0.2545, 0.4159], ["Ga", 0.4736, 0.4897, 0.4293], ["Ga", 0.8009, 0.7641, 0.4428], ["As", 0.129, 0.378, 0.3933], ["As", 0.3901, 0.1159, 0.3902], ["As", 0.1145, 0.8822, 0.389], ["As", 0.3749, 0.6357, 0.3883], ["As", 0.6133, 0.3834, 0.3825], ["As", 0.8882, 0.1187, 0.39], ["As", 0.6402, 0.8555, 0.3923], ["As", 0.891, 0.6281, 0.3931], ["Ga", 0.0034, 0.2539, 0.3468], ["Ga", 0.2524, 0.0054, 0.3474], ["Ga", 0.0001, 0.7516, 0.3454], ["Ga", 0.2495, 0.5002, 0.3468], ["Ga", 0.494, 0.2445, 0.3437], ["Ga", 0.7496, 0.998, 0.3478], ["Ga", 0.5068, 0.7533, 0.3455], ["Ga", 0.756, 0.5069, 0.3463], ["As", 0.125, 0.125, 0.3021], ["As", 0.375, 0.375, 0.3021], ["As", 0.125, 0.625, 0.3021], ["As", 0.375, 0.875, 0.3021], ["As", 0.625, 0.125, 0.3021], ["As", 0.875, 0.375, 0.3021], ["As", 0.625, 0.625, 0.3021], ["As", 0.875, 0.875, 0.3021], ["Ga", 0.0, 0.0, 0.259], ["Ga", 0.25, 0.25, 0.259], ["Ga", 0.0, 0.5, 0.259], ["Ga", 0.25, 0.75, 0.259], ["Ga", 0.5, 0.0, 0.259], ["Ga", 0.75, 0.25, 0.259], ["Ga", 0.5, 0.5, 0.259], ["Ga", 0.75, 0.75, 0.259], ["As", 0.125, 0.375, 0.2158], ["As", 0.375, 0.125, 0.2158], ["As", 0.125, 0.875, 0.2158], ["As", 0.375, 0.625, 0.2158], ["As", 0.625, 0.375, 0.2158], ["As", 0.875, 0.125, 0.2158], ["As", 0.625, 0.875, 0.2158], ["As", 0.875, 0.625, 0.2158], ["Ga", 0.0, 0.25, 0.1727], ["Ga", 0.25, 0.0, 0.1727], ["Ga", 0.0, 0.75, 0.1727], ["Ga", 0.25, 0.5, 0.1727], ["Ga", 0.5, 0.25, 0.1727], ["Ga", 0.75, 0.0, 0.1727], ["Ga", 0.5, 0.75, 0.1727], ["Ga", 0.75, 0.5, 0.1727], ["As", 0.125, 0.125, 0.1295], ["As", 0.375, 0.375, 0.1295], ["As", 0.125, 0.625, 0.1295], ["As", 0.375, 0.875, 0.1295], ["As", 0.625, 0.125, 0.1295], ["As", 0.875, 0.375, 0.1295], ["As", 0.625, 0.625, 0.1295], ["As", 0.875, 0.875, 0.1295], ["Ga", 0.0008, 0.0033, 0.0831], ["Ga", 0.2428, 0.2478, 0.0836], ["Ga", 0.0067, 0.4963, 0.0852], ["Ga", 0.2447, 0.7508, 0.0852], ["Ga", 0.4973, 0.0025, 0.0871], ["Ga", 0.7584, 0.2378, 0.0865], ["Ga", 0.4994, 0.5016, 0.0882], ["Ga", 0.7505, 0.7515, 0.0866], ["As", 0.1113, 0.3629, 0.038], ["As", 0.3649, 0.1042, 0.0392], ["As", 0.1157, 0.8691, 0.0373], ["As", 0.374, 0.6226, 0.0442], ["As", 0.6293, 0.3704, 0.0483], ["As", 0.8765, 0.1236, 0.0357], ["As", 0.6299, 0.8866, 0.0446], ["As", 0.8845, 0.6369, 0.0426], ["Ga", 0.9587, 0.2673, 0.9824], ["Ga", 0.2653, 0.9518, 0.9905], ["Ga", 0.9684, 0.7722, 0.9882], ["Ga", 0.2728, 0.4674, 0.0058], ["Ga", 0.4757, 0.2664, 0.0131], ["Ga", 0.7662, 0.9741, 0.9937], ["Ga", 0.496, 0.7644, 0.0089], ["Ga", 0.7878, 0.4705, 0.0149], ["O", 0.3684, 0.3832, 0.451], ["N", 0.4761, 0.0509, 0.7608], ["Al", 0.0857, 0.8993, 0.9127], ["O", 0.005, 0.5208, 0.6606], ["Al", 0.4685, 0.1997, 0.786], ["N", 0.0463, 0.6189, 0.5432], ["Al", 0.3415, 0.3828, 0.9337], ["N", 0.949, 0.9646, 0.8868], ["N", 0.7753, 0.5719, 0.6684], ["N", 0.9245, 0.4921, 0.8179], ["N", 0.6419, 0.412, 0.6061], ["N", 0.8619, 0.4005, 0.972], ["Al", 0.9582, 0.657, 0.9047], ["Al", 0.071, 0.4401, 0.5303], ["Al", 0.4877, 0.6196, 0.721], ["N", 0.2575, 0.1466, 0.703], ["O", 0.7466, 0.0553, 0.9395], ["O", 0.1663, 0.6482, 0.4605], ["O", 0.0421, 0.0223, 0.8076], ["O", 0.1019, 0.1186, 0.5667], ["N", 0.1515, 0.8735, 0.862], ["Al", 0.8506, 0.0173, 0.7203], ["N", 0.7915, 0.1345, 0.6883], ["Al", 0.4088, 0.9376, 0.6373], ["Al", 0.1292, 0.5737, 0.6958], ["N", 0.626, 0.1804, 0.6156], ["N", 0.2351, 0.4484, 0.5222], ["O", 0.4114, 0.276, 0.8325], ["Al", 0.5282, 0.9524, 0.5202], ["O", 0.0778, 0.5623, 0.8885], ["O", 0.1044, 0.0291, 0.4819], ["Al", 0.7366, 0.2811, 0.5912], ["Al", 0.5949, 0.7898, 0.5876], ["N", 0.7324, 0.2835, 0.469], ["N", 0.3786, 0.2798, 0.5629], ["Al", 0.0824, 0.6961, 0.7616], ["Al", 0.5067, 0.2987, 0.6027], ["N", 0.3919, 0.3699, 0.9848], ["Al", 0.183, 0.6247, 0.9234], ["O", 0.4823, 0.0695, 0.673], ["Al", 0.8578, 0.8216, 0.7527], ["N", 0.8024, 0.5918, 0.907], ["Al", 0.0275, 0.8432, 0.671], ["Al", 0.8991, 0.1278, 0.6433], ["Al", 0.0377, 0.757, 0.5742], ["Al", 0.3088, 0.8458, 0.5583], ["O", 0.2921, 0.2472, 0.9125], ["N", 0.1169, 0.3749, 0.5953], ["O", 0.8323, 0.5947, 0.5818], ["Al", 0.0221, 0.2537, 0.5791], ["Al", 0.3521, 0.1639, 0.656], ["N", 0.2161, 0.4344, 0.6867], ["N", 0.061, 0.7428, 0.9388], ["O", 0.5269, 0.316, 0.5022], ["Al", 0.2704, 0.0209, 0.4827], ["N", 0.4975, 0.5111, 0.6805], ["N", 0.0546, 0.9986, 0.6499], ["Al", 0.4276, 0.5846, 0.8783], ["N", 0.3136, 0.7005, 0.537], ["O", 0.8196, 0.0297, 0.6093], ["Al", 0.7024, 0.7169, 0.6749], ["O", 0.3511, 0.8928, 0.684], ["O", 0.628, 0.1732, 0.7975], ["Al", 0.1524, 0.0102, 0.6036], ["N", 0.6993, 0.8005, 0.6301], ["Al", 0.6966, 0.1743, 0.9072], ["N", 0.551, 0.1526, 0.8866], ["N", 0.9988, 0.2852, 0.5236], ["O", 0.2878, 0.9208, 0.7557], ["N", 0.3356, 0.0486, 0.8362], ["Al", 0.2941, 0.1987, 0.8578], ["O", 0.3484, 0.52, 0.6046], ["N", 0.3132, 0.0557, 0.6137], ["N", 0.2605, 0.1928, 0.4861], ["O", 0.7154, 0.8319, 0.8903], ["Al", 0.173, 0.0217, 0.8379], ["Al", 0.301, 0.8182, 0.8668], ["O", 0.6365, 0.3796, 0.8348], ["O", 0.9084, 0.8405, 0.5601], ["Al", 0.8211, 0.5984, 0.8426], ["O", 0.5641, 0.0507, 0.4767], ["Al", 0.3998, 0.9386, 0.7963], ["N", 0.6812, 0.6524, 0.8182], ["O", 0.9371, 0.717, 0.8542], ["O", 0.9988, 0.0728, 0.7294], ["Al", 0.2014, 0.6132, 0.5147], ["O", 0.5405, 0.6924, 0.8855], ["Al", 0.886, 0.5454, 0.7107], ["Al", 0.9636, 0.3814, 0.7754], ["O", 0.9738, 0.4932, 0.485], ["Al", 0.5217, 0.3927, 0.7235], ["Al", 0.8967, 0.6049, 0.6295], ["O", 0.6103, 0.7235, 0.7184], ["N", 0.1322, 0.1533, 0.8673], ["N", 0.5745, 0.6434, 0.559], ["N", 0.3502, 0.9793, 0.5292], ["Al", 0.6476, 0.4528, 0.6612], ["Al", 0.8788, 0.5832, 0.5219], ["Al", 0.6173, 0.1832, 0.5037], ["Al", 0.8152, 0.931, 0.9143], ["N", 0.5608, 0.9243, 0.8262], ["N", 0.5795, 0.5163, 0.757], ["O", 0.0258, 0.5648, 0.7371], ["N", 0.1689, 0.6334, 0.8032], ["Al", 0.9672, 0.1354, 0.8848], ["O", 0.679, 0.3319, 0.9139], ["N", 0.3185, 0.6858, 0.9022], ["Al", 0.691, 0.5284, 0.5708], ["O", 0.3812, 0.8408, 0.9753], ["Al", 0.7101, 0.7242, 0.9308], ["Al", 0.6466, 0.4137, 0.4898], ["N", 0.8628, 0.2398, 0.7802], ["N", 0.7645, 0.4505, 0.527], ["Al", 0.2805, 0.8004, 0.72], ["N", 0.4352, 0.8193, 0.5989], ["Al", 0.1087, 0.1657, 0.5113], ["O", 0.33, 0.9103, 0.4479], ["Al", 0.4119, 0.6449, 0.5757], ["Al", 0.1615, 0.1576, 0.9232], ["Al", 0.0114, 0.1532, 0.776], ["O", 0.4162, 0.9004, 0.8959], ["Al", 0.628, 0.0117, 0.7835], ["N", 0.6466, 0.3152, 0.6995], ["N", 0.0117, 0.196, 0.9362], ["Al", 0.803, 0.8811, 0.5986], ["O", 0.9845, 0.8036, 0.7833], ["Al", 0.2376, 0.2999, 0.7306], ["Al", 0.5315, 0.3098, 0.8714], ["N", 0.4108, 0.3048, 0.6469], ["O", 0.4069, 0.3083, 0.7488], ["Al", 0.6824, 0.0728, 0.5765], ["O", 0.4447, 0.4349, 0.8963], ["Al", 0.3626, 0.4522, 0.656], ["Al", 0.6802, 0.6435, 0.761], ["O", 0.1584, 0.8644, 0.5801], ["N", 0.1045, 0.2894, 0.7653], ["O", 0.1826, 0.0017, 0.9425], ["Al", 0.326, 0.6541, 0.795], ["Al", 0.8358, 0.2979, 0.513], ["Al", 0.1018, 0.1088, 0.6898], ["O", 0.5351, 0.0897, 0.55], ["Al", 0.6178, 0.7851, 0.8487], ["N", 0.354, 0.6726, 0.741], ["O", 0.3638, 0.7921, 0.8191], ["Al", 0.602, 0.6817, 0.5027], ["O", 0.5715, 0.5457, 0.4726], ["Al", 0.3691, 0.0234, 0.7199], ["Al", 0.4456, 0.7764, 0.9271], ["N", 0.1303, 0.7445, 0.7048], ["N", 0.8666, 0.8994, 0.4679], ["Al", 0.7906, 0.2695, 0.7251], ["O", 0.0363, 0.2335, 0.6643], ["O", 0.8743, 0.4024, 0.7279], ["O", 0.8165, 0.1868, 0.8677], ["N", 0.7415, 0.1931, 0.5427], ["Al", 0.3586, 0.3287, 0.5056], ["Al", 0.7837, 0.4367, 0.9264], ["N", 0.7688, 0.6984, 0.4978], ["O", 0.5379, 0.8211, 0.4882], ["O", 0.8868, 0.2543, 0.6078], ["N", 0.7649, 0.9494, 0.7621], ["O", 0.8966, 0.8673, 0.7014], ["Al", 0.5768, 0.5114, 0.8118], ["Al", 0.0571, 0.5717, 0.8345], ["Al", 0.4829, 0.0178, 0.8666], ["Al", 0.0919, 0.3779, 0.6506], ["Al", 0.2693, 0.4004, 0.576], ["Al", 0.8077, 0.8513, 0.5175], ["O", 0.4297, 0.5594, 0.8253], ["O", 0.8224, 0.6696, 0.742], ["O", 0.2334, 0.4964, 0.9487], ["O", 0.9813, 0.7437, 0.6287], ["Al", 0.7496, 0.2474, 0.8202], ["N", 0.8233, 0.8344, 0.9625], ["Al", 0.0007, 0.8727, 0.8349], ["N", 0.6794, 0.9081, 0.554], ["Al", 0.3787, 0.1129, 0.5631], ["Al", 0.6264, 0.1666, 0.6706], ["O", 0.5725, 0.7278, 0.9587]]}, "definitions": "The barrier for holes is the channel's valence edge less the insulator's, and that for electrons is the insulator's conduction edge less the channel's. By our own rule, the glass's valence edge passes over one filled level for every 20 anions, which in oxides usually puts it 0.2 to 0.7 eV under the highest, and with nitrogen can put it further. Its conduction edge passes over up to as many empty levels that are spread over fewer than ten atoms.", "run_times": ["r²SCAN and HSE06 on the channel's crystal in our DFT code (8 atoms): 46 s on 16 vCPUs (Intel Xeon).", "melt, quench and vibrations of the glass with PET-MAD, 6 runs (132 atoms): 2,852 to 2,933 s each on 4 vCPUs (AMD EPYC).", "r²SCAN relaxation of the glass in our DFT code, 6 runs (132 atoms): 133 to 817 s each on 16 vCPUs (AMD EPYC, Intel Xeon).", "levels of the glass in our DFT code, once with HSE06 and twice with dielectric-dependent PBE0, 6 runs (132 atoms): 118 to 254 s each on 16 vCPUs (AMD EPYC, Intel Xeon).", "melt and quench of the insulator on the channel with PET-MAD, 10 runs (267 atoms): 627 to 1,463 s each on 16 vCPUs (AMD EPYC, Intel Xeon).", "r²SCAN relaxation of the stack in our DFT code, 10 runs (267 atoms): 182 to 587 s each on 16 vCPUs (AMD EPYC, Intel Xeon)."]}